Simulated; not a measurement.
{"formula": "CaMgVO4F", "space_group": "C2/c", "property": "large polarons", "method": {"name": "r²SCAN, by Fröhlich's model and Feynman's solution of it, from the band masses, the Born charges and the vibrations at Γ", "program": "dft", "known_error": "In our tests on six simple semiconductors and halides, the electrons' coupling lay within 20% of the value that follows from measurements in five (listed by Devreese, arXiv:cond-mat/0004497) and was half of it in CuCl (whose measured phonon we took from memory), and holes, edges of d or f bands and compounds of Pb, Bi or Po weren't tested."}, "notes": ["Masses are in electron masses, at the polar phonons' energy from each band edge, and α is the Fröhlich coupling. The model leaves out short-range forces, which can trap a carrier whatever its α.", "Here k is in the reciprocal vectors of the cell that is given.", "The remaining notes are on the crystal's structure and ground state.", "In our tests on thirteen oxides of pentavalent V, the gap in r²SCAN was from 13% narrower than the measured one to 30% wider, and more often wider."], "structure": {"cell": {"a": 6.757, "b": 8.973, "c": 7.105, "beta": 113.65}, "sites": [["Ca", "4e", 0, 0.331, 0.25], ["Mg", "4a", 0, 0, 0], ["V", "4e", 0, 0.6793, 0.25], ["O", "8f", 0.115, 0.2136, 0.6196], ["O", "8f", 0.1809, 0.4389, 0.9194], ["F", "4e", 0, 0.0807, 0.25]], "relaxed_in": "r²SCAN", "starting_structure": "a calculated one from the Open Quantum Materials Database"}, "values": {"electron_frohlich_coupling": null, "electron_polaron_binding_meV": null, "electron_polaron_mass_m_e": null, "hole_frohlich_coupling": 9.14, "hole_polaron_binding_meV": null, "hole_polaron_mass_m_e": null, "mean_longitudinal_polar_phonon_meV": 54}, "ground_state": {"method": "r²SCAN", "program": "dft", "energy_above_hull_meV_per_atom": 0, "magnetic_order": "none"}, "notes_on_the_results": {"notes": ["ε∞ is 3.17 and ε₀ is 11.7, and 1/ε∞ − 1/ε₀, as a mean over directions, is 0.225. The longitudinal polar modes that screen most lie between 17 and 116 meV. One mean stands for them only roughly.", "Electrons, at the zone-boundary point k = (0, 1, 0): the conductivity mass is 5.7, and α uses ⟨√m⟩² = 4.6. Summed over the polar modes, α is 8.11, and with a mean phonon of 54 meV the length √(ħ/2mω) is 3.9 Å. The polaron is bound by 533 meV, and its mass is 200. The polaron's binding and mass are unsure, since so strongly coupled a carrier may well trap itself and hop, which a large polaron's model doesn't describe. None of these numbers for the electrons counts as a value, since in r²SCAN another valley at Γ, or a flat stretch of the band, lies within 0.05 eV of their edge, and the model leaves that out.", "Holes, at Γ: the conductivity mass is 5.0, and α uses ⟨√m⟩² = 5.6. Summed over the polar modes, α is 9.14, and with a mean phonon of 53 meV the length √(ħ/2mω) is 3.6 Å. The polaron is bound by 625 meV, and its mass is 490. With the band's anisotropy, the coupling adds to the polaron's mass, to first order, as α = 11.69 would in a round band. By direction and band, the masses run from about 1.9 to 17 or more, so one mass stands for them only roughly. The polaron's binding and mass count as no value, since so strongly coupled a carrier may well trap itself and hop, which a large polaron's model doesn't describe. Many carriers would lie further from the edge than the band was followed, so the conductivity mass and the polaron's mass are rough.", "Each band within 0.12 eV of an edge is calculated out to 0.4 Å⁻¹ from it, and interpolated smoothly between the calculated directions. The conductivity mass is from the carriers' mean squared speed in those bands, by Boltzmann's weights. Their kT is set to two fifths of the phonons' energy, so that a parabolic band's current would be carried at that energy.", "For the coupling and the range of masses, a band is taken as a parabola in each direction, which understates α and the polaron's mass where it flattens further out. Where it doesn't reach the phonons' energy, the parabola is fitted where it comes nearest to that, and is rough. In the coupling, a split-off band counts by its Boltzmann factor at 300 K, or is left out if it's over 0.04 eV away and flat in some direction. A polaron's mass is the conductivity mass times the factor that Feynman's whole solution gives for the ellipsoid that best fits its band."]}, "run_times": {"this_property": ["r²SCAN DFPT Γ-point phonons, permittivity and Born charges with their ground state (16 atoms, 48 k-points, further k-points of its own for the field's response): 47 s on 16 vCPUs (Intel Xeon).", "r²SCAN single point with band energies, 2 runs (16 atoms, 48 k-points, bands at 105 k-points): 8 to 13 s each on 16 vCPUs.", "r²SCAN single point with band energies, 2 runs (16 atoms, 48 k-points, bands at 5 k-points): 8 to 9 s each on 4 vCPUs (Intel Xeon).", "Together these used 19 vCPU-minutes."]}}